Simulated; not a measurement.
{"formula": "Sr2PtAgSn2", "space_group": "Pmc2_1", "property": "plasma frequency and Fermi velocity", "method": {"name": "r²SCAN", "program": "The DFT code and BoltzTraP2 26.3.1", "known_error": "In our tests on 28 metals, its plasma frequencies missed the measured ones by 13% in the median and were mostly too high, most of all in the magnets Fe and FeSn, at 1.7 and 2.6 times the measured."}, "notes": ["BoltzTraP2 interpolated the bands from 780 irreducible k-points. The sums over the Fermi surface are at 300 K, without spin–orbit coupling. The plasma frequency is Drude's, unscreened. All electrons are taken to have one mean free path λ, which isn't calculated. Correlations that make electrons heavier are left out."], "values": {"plasma_frequency_eV": 3.22, "rms_fermi_velocity_1e5_m_per_s": 4.61, "resistivity_times_mean_free_path_1e-16_ohm_m2": 24.0, "lowest_plasma_frequency_eV": 2.56, "highest_plasma_frequency_eV": 3.95, "resistivity_times_mean_free_path_along_best_axis_1e-16_ohm_m2": 15.8, "resistivity_times_mean_free_path_along_worst_axis_1e-16_ohm_m2": 35.3}, "structure": {"cell": {"a": 4.818, "b": 8.181, "c": 7.829}, "sites": [["Sr", "2a", 0, 0.0536, 0], ["Sr", "2b", 0.5, 0.4449, 0.0237], ["Pt", "2a", 0, 0.3387, 0.7065], ["Ag", "2b", 0.5, 0.1589, 0.316], ["Sn", "2a", 0, 0.3457, 0.3341], ["Sn", "2b", 0.5, 0.1758, 0.6948]], "relaxed_in": "r²SCAN", "starting_structure": "a calculated one, made by putting other elements into a structure from the Materials Project or the Crystallography Open Database and relaxing it with the learned potential PET-OMat"}, "ground_state": {"method": "r²SCAN", "program": "dft", "energy_above_hull_meV_per_atom": 38, "magnetic_order": "none"}, "notes_on_the_results": {"notes": ["The plasma frequency is 3.95 eV along a, 2.98 along b and 2.56 along c, with a root mean square of 3.22. On their own k-mesh, these sums have 0.48 states per eV and atom at the Fermi level.", "The resistivity times λ is 15.8 × 10⁻¹⁶ Ω m² along a, 30.2 along b and 35.3 along c, with a harmonic mean of 24.0."]}, "run_times": {"this_property": ["r²SCAN single point with band energies, 7 runs (12 atoms, 160 k-points): from 14 s (bands at 52 k-points) to 66 s (bands at 320 k-points) on 16 vCPUs, summing to 5.8 min.", "BoltzTraP2, band interpolation and Boltzmann transport, 4 runs (12 atoms, 7 bands): from 4 s (52 irreducible k-points) to 8 s (780 irreducible k-points) on 4 vCPUs (AMD EPYC), summing to 21 s.", "Together these used 94 vCPU-minutes."]}}